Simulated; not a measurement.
{"formula": "FeCr2S4", "space_group": "Fd-3m", "property": "sound speeds, the Debye temperature, and rough estimates of the thermal conductivity", "method": {"name": "Christoffel's equation for sound, starting from the crystal as relaxed in BLYP", "program": "dft", "run_in": "BLYP", "by_quantity": ["Debye temperature, longitudinal speed of sound, transverse speed of sound: BLYP, from the elastic constants"], "in_general": "The elastic constants, from strained cells in the ground state's own method, give the speeds and the Debye temperature. Cahill's model gives the conductivity of a glass, and Slack's formula a rough one for the crystal, with no scattering calculated and the anharmonicity guessed from Poisson's ratio. In our test on 51 measured crystals, with r²SCAN's elastic constants, Slack's was typically off by a factor of 2.6, either way. The ground state's own program gives the stresses. Our own scripts fit the elastic constants to them, and apply the published formulas.", "caveats": ["The ground state's runs didn't search the filling of the open d or f shell, so a state of lower energy, perhaps with a gap, may have been missed."]}, "values": {"longitudinal_sound_speed_of_a_polycrystal_in_km/s": 5.9, "shear_sound_speed_of_a_polycrystal_in_km/s": 3.32, "Debye_mean_of_the_sound_speeds_in_km/s": 3.69, "highest_sound_speed_in_any_direction_in_km/s": 5.99, "lowest_sound_speed_in_any_direction_in_km/s": 3.15, "acoustic_impedance_of_a_polycrystal_in_MRayl": 21.9, "Debye_temperature_from_the_elastic_constants_in_K": 416, "least_lattice_thermal_conductivity_at_300_K_by_Cahill's_model_in_W/(m_K)": 0.89, "lattice_thermal_conductivity_at_300_K_by_Slack's_formula_in_W/(m_K)": null}, "structure": {"origin_choice": 2, "cell": {"a": 10.105}, "sites": [["Fe", "8a", 0.125, 0.125, 0.125], ["Cr", "16d", 0.5, 0.5, 0.5], ["S", "32e", 0.2583, 0.2583, 0.2583]], "relaxed_in": "BLYP", "starting_structure": "a measured one from the Crystallography Open Database"}, "notes_on_the_results": {"notes": ["Sound, from the elastic constants by the DFT code's BLYP: in a polycrystal 5.90 km/s lengthwise and 3.32 in shear, from a bulk modulus of 74.7 GPa, a shear modulus of 40.9 GPa and a density of 3.71 g/cm³. Its acoustic impedance is 21.9 MRayl.", "The three waves' speeds in km/s are 5.77, 3.44 and 3.44 along a. Over all directions they range from 3.15 to 5.99.", "Debye temperature: 416 K, from a mean speed of 3.69 km/s, which is over the single crystal's directions and weights the slowest waves most.", "Cahill's model gives 0.89 W/(m K) at 300 K for the conductivity that its lattice would have as a glass, which is roughly the least that it could have.", "In BLYP it is a metal, whose electrons carry and scatter heat, so Slack's estimate is left out."]}, "run_times": {"this_calculation": ["BLYP relaxation in a fixed cell for the elastic constants, 3 runs (14 atoms, 10×10×10 k-mesh, spin-polarised): from 12 s (2 steps) to 2.9 min (6 steps) on 16 vCPUs (AMD EPYC), summing to 5.8 min."]}}